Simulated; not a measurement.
{"formula": "Ca3Fe2Ge4", "space_group": "C2/m", "property": "altermagnetism and spin splitting", "method": {"name": "r²SCAN", "program": "dft", "known_error": "Its classing of a given order agreed with a second analysis for all 137 antiferromagnets in our tests, so it is as sure as the calculated order and structure."}, "notes": ["In the calculated order, spins are opposed in all of the Fe–Fe pairs at 3.06 Å and in none at 4.23 Å. The real crystal's pattern can be another.", "The remaining notes are on the crystal's structure and ground state.", "r²SCAN puts the magnetic metals Cr, Fe and Co too low in energy beside many of their compounds, so one that has been made can seem unstable, most of all where that element is among its competing phases.", "r²SCAN can give a metal moments that are too large, or that the real one lacks, and can choose the wrong order."], "structure": {"cell": {"a": 11.166, "b": 4.228, "c": 8.23, "beta": 107.17}, "sites": [["Ca", "2a", 0, 0, 0], ["Ca", "4i", 0.3887, 0, 0.3085], ["Fe", "4i", 0.3055, 0, 0.6352], ["Ge", "4i", 0.1081, 0, 0.4045], ["Ge", "4i", 0.2824, 0, 0.9237]], "relaxed_in": "r²SCAN", "starting_structure": "a calculated one from the Alexandria database"}, "values": {"is_altermagnet": false, "largest_spin_moment_within_a_sphere_μB": 2.68}, "ground_state": {"method": "r²SCAN", "program": "dft", "energy_above_hull_meV_per_atom": 81, "magnetic_order": "antiferromagnetic"}, "notes_on_the_results": {"notes": ["It isn't an altermagnet, since an inversion takes one spin's atoms to the other's, which makes the two spins' bands the same at every k-point. None of the orders that were searched is one."]}}